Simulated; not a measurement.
{"film": "amorphous In–Ga oxide (In:Ga = 3:1)", "defect": "one Cl in place of an O", "series": "Cl atoms in place of O in amorphous In–Ga oxide (In:Ga = 3:1), from site to site", "method": "Plane-wave PAW DFT in our DFT code, at the one k-point (¼, ¼, ¼) and at the film's own fixed lattice. r²SCAN found the structures, with the middle of a smooth cutoff at 330 eV in the searches and then at 540 eV. HSE06, DD-PBE0 and HISS are single points at those structures, at 510 eV. DD-PBE0 has 1/ε∞ = 0.255 of exact exchange, by the film's calculated ε∞, and HISS is a double range-separated hybrid. An even number of electrons was relaxed without spin, and then tested for a lower magnetic state in r²SCAN, but not in the hybrids. \"HSE06, relaxed\" is no single point, but has each structure converged again in HSE06. At each charge DFT relaxed starting structures about the site. Where a first round of those gave a form of the wanted sort, with an even number of electrons, a learned potential proposed more. The lowest form of that sort was taken, which needn't be the lowest in the cell. Where hops were searched, it then settled, step by step, into any lower minimum that it reaches with its charge kept, either over less than 0.2 eV or, if that minimum is no hop away, by a way no higher than its lowest hop. The film wasn't annealed about it. At +1 it's the ion Cl⁻ at the chosen O's site, or within 2.5 Å of it. At −1, r²SCAN searched for a form that traps two further electrons on metals, of which one lies within 4.2 Å of that site or of the ion. Where there is none, or the level (+1/−1) lies over the conduction edge, it's a shallow donor as far as this search shows, and any such trap is at most metastable. Its starts had the ion at or beside its site, so that form and level are for an ion that has had no time to diffuse away. Parting into a neutral vacancy and a distant ion is often lower, and is estimated apart, where both were calculated. That adds the vacancy's formation energy to that of the added ion that is its cell's lowest in r²SCAN, with no interaction or barrier. Charge 0 wasn't searched, since all three traps of one electron that we tested gave it to the band in a larger cell. A formation energy has the Fermi level at the same method's conduction edge, counts Cl from ½Cl₂ and O from ½O₂ at rest, and has Kumagai and Oba's correction for a charge's images. A level (q/q′) is the Fermi level at which those charges' lowest forms tie. Unless they say otherwise, levels are counted from the same method's conduction edge in the perfect cell, with its atoms at rest, so a positive one is in the band. The valence edge is that cell's highest filled level, and a level under it means that the holes would rather be in the band. Two charges' forms may lie at different places, and what is calculated from both then includes the energy of that move. The edges are from a 2×2×2 mesh through Γ. Electrons that spread over more than a quarter of the atoms are the band's, and give no value. Atoms' charges and spins, lengths and harmonic wavenumbers are r²SCAN's, the last with all but the defect's own atoms held. A free energy adds the ideal gases, those atoms' modes and an O₂'s spin states, less the chosen O's three modes for each O of the film that those atoms include or replace, and no other change in the film's vibrations or edges. To see whether the glass itself had relaxed, each of r²SCAN's forms was undone and relaxed, which can miss a gain. A form one hop away wasn't, and may include one. It's the end of a hop that was recorded, and others may end lower. In, Ga and Zn count as bonded to O, F or N within 2.65, 2.35 and 2.5 Å, and to Cl within 0.35 more. Two anions are bonded within 2.1 Å, or 2.3 with Cl. A metal's count of O leaves out an added O₂. Its bond to O is broken or made if it passes that length by 0.15 Å on both sides. Coordinates are in Å from the middle of the defect's anions, or from the O that has most of a lone hole, as are a form's distances to the chosen site and to other forms. The film's change leaves out any atom that is added or taken out, with its bonds.", "film's_making": "The film is modelled by 8 cubic, periodic and stoichiometric cells of 180 atoms, with no surface and no hydrogen of their own. A learned potential cooled each from a melt, at 10 K/ps from 1,900 to 700 K, at no pressure. r²SCAN relaxed the cells to zero pressure, though a cube keeps a shear stress of about 1 GPa, and aged them: it put a vacancy (neutral, and +2) or a proton at each O, or a hydride beside each metal atom, relaxed, undid that and relaxed again, and kept any form that was over 0.04 eV lower with no O–O or metal–metal bond. A wider search can still find lower ones. A sputtered or ALD film isn't made so, and its structure may differ.", "known_errors": "At 30 sites of ten such defects in three compositions, r²SCAN's search was repeated with up to twice the starts and other random shakes. Of their 55 forms, 51 kept their energy within 0.05 eV. The other four differed by 0.3 to 0.5 eV (20 to 35% of r²SCAN's mean gap), two each way, so a search can miss a lower form. The two that fell were among the five traps beside F or Cl, so the level (+1/−1) may well be too high, there by 0.15 eV. In cells four times as large, relaxed again in r²SCAN at the lower cutoff and with no new search, 55 formation energies moved by 0.13 eV, and 39 levels by 0.12 (root mean squares; both about 9% of that gap). Those of charged added O, of two holes and of two trapped electrons moved by up to 0.5. At the same structures, 16 r²SCAN levels differed in VASP by 0.04 eV, and 47 formation energies by 0.08 (root mean squares; 3 and 6% of that gap). At 15 sites this defect's formation energy at +1 was higher there, by 0.13 eV (9%) on average, for a reason that we haven't traced. From each method's conduction edge, 27 two-electron levels of added O, and of N, F or Cl in an O's place, lay on average 0.60 eV higher in r²SCAN than in the RPA with G₀W₀'s edge, and 0.42 higher in HSE06 (20 and 14% of G₀W₀'s gap). DD-PBE0's and HISS's differed from the RPA's by 2 and 4% of it (root mean squares).", "lab_check": "No energy or level of this defect in an amorphous film was compared with a measurement, so those and their trends with composition are unchecked. In crystals, the enthalpies of making ZnCl₂, GaCl₃ and InCl₃ from their metals' oxides and Cl₂, with O₂ given off, were compared with measured ones, at 298 K and with r²SCAN's harmonic modes. HSE06's were 0.06 eV off for each Cl (a root mean square; 25% of these small enthalpies), within our bar of 0.2 eV, r²SCAN's 28%, DD-PBE0's 24% and HISS's 9%. HSE06's changes between metals were off by 12% of the measured changes, within our bar of 50%. None has dispersion, which would lower these open crystals, so errors may cancel there. HSE06's gap of amorphous InGaZnO₄ is 21% under measured ones, and DD-PBE0's and HISS's are 8 to 9% over.", "cell": {"atoms": "In54 Ga18 O108", "side_Å": 13.21, "film's_density_g/cm³": 6.51}, "site": "cell 5, site 89 (In4), an O that was chosen at random, apart from its cell's others", "that_O_in_the_perfect_film": {"its_metals_(and_how_many_O_each_has)": "In at 2.15 Å (5 O), In at 2.16 Å (6 O), In at 2.17 Å (6 O), In at 2.21 Å (6 O)", "Bader_charge_e": -1.3, "electron's_potential_energy_over_the_mean_at_O_eV": -0.45}, "cell's_gap_eV": {"r²SCAN": 1.24, "HSE06": 2.21, "DD-PBE0": 2.95, "HISS": 3.14, "HSE06, relaxed": 2.24}, "calculated_static_permittivity_in_the_correction": 15.0, "charges": [{"charge": "+1", "starting_structures": "26", "it_is": "a chloride ion", "its_anions": [{"atom": "Cl", "its_metals_(and_how_many_O_each_has)": "In at 2.52 Å (5 O), In at 2.55 Å (5 O), In at 2.78 Å (5 O)", "Bader_charge_e": -0.66}], "from_the_chosen_site_Å": 0.5, "film's_change": {"furthest_move": "In by 1.95 Å", "move_over_0.5_Å": "6 In and 11 O", "bonds_broken": "12 In–O and 1 Ga–O", "bonds_made": "11 In–O"}, "its_own_atoms'_wavenumbers_cm⁻¹": [266, 256, 103], "formation_energy_eV": {"r²SCAN": 1.72, "HSE06": 1.87, "DD-PBE0": 2.18, "HISS": 2.25, "HSE06, relaxed": 1.84}, "of_which_the_images'_correction_in_r²SCAN_eV": 0.04, "to_add_for_a_free_energy_eV": {"against": "1 bar of Cl₂ and 0.2 bar of O₂"}}, {"charge": "−1", "starting_structures": "46, of which 40 shared their charge with a band, or had no bond to hold it", "it_is": "a chloride ion, with two electrons trapped near it", "its_anions": [{"atom": "Cl", "its_metals_(and_how_many_O_each_has)": "In at 2.51 Å (5 O), In at 2.53 Å (4 O), In at 2.53 Å (5 O), In at 2.60 Å (5 O)", "Bader_charge_e": -0.64}], "trapped_electrons": {"of_the_highest_filled_level": "In with 4 O has 17% (and gains 0.48 e), In with 4 O has 15% (and gains 0.43 e)", "closest_of_those_metals": "In–In at 2.88 Å, against 3.46 in the perfect film"}, "from_the_chosen_site_Å": 0.18, "film's_change": {"furthest_move": "O by 0.97 Å", "move_over_0.5_Å": "3 O and 1 In", "bonds_broken": "1 In–O", "bonds_made": "1 In–O and 1 Ga–O"}, "its_own_atoms'_wavenumbers_cm⁻¹": [319, 224, 217], "trapped_electrons'_Kohn–Sham_level_from_the_conduction_edge_eV": {"r²SCAN": 0.31, "HSE06": -0.02, "DD-PBE0": -0.65, "HISS": -0.32, "HSE06, relaxed": -0.36}, "formation_energy_eV": {"r²SCAN": 4.25, "HSE06": 4.16, "DD-PBE0": 3.88, "HISS": 4.12, "HSE06, relaxed": 4.08}, "of_which_the_images'_correction_in_r²SCAN_eV": 0.1, "to_add_for_a_free_energy_eV": {"against": "1 bar of Cl₂ and 0.2 bar of O₂", "100 °C": -0.02}}], "between_the_charges'_forms_in_r²SCAN_Å": {"+1 and −1": 0.4}, "levels_from_the_conduction_edge_eV": {"(+1/−1)": {"r²SCAN": 1.27, "HSE06": 1.15, "DD-PBE0": 0.85, "HISS": 0.93, "HSE06, relaxed": 1.12}}, "stablest_of_these_charges_at_the_conduction_edge,_before_any_hop": {"r²SCAN": "+1", "HSE06": "+1", "DD-PBE0": "+1", "HISS": "+1", "HSE06, relaxed": "+1"}, "those_methods_agree_on_it": true, "formation_energy_of_this_site's_bare_vacancy,_before_any_settling_elsewhere,_by_charge_eV": {"+2": {"r²SCAN": 3.89, "HSE06": 3.95, "DD-PBE0": 4.62, "HISS": 5.12}, "0": {"r²SCAN": 4.23, "HSE06": 3.99, "DD-PBE0": 4.02, "HISS": 4.5, "HSE06, relaxed": 3.99}}, "energy_of_filling_it_from_½Cl₂,_with_electrons_at_the_conduction_edge_eV": {"from charge 0 to +1": {"r²SCAN": -2.51, "HSE06": -2.13, "DD-PBE0": -1.85, "HISS": -2.26, "HSE06, relaxed": -2.15}, "from charge +2 to +1": {"r²SCAN": -2.17, "HSE06": -2.09, "DD-PBE0": -2.45, "HISS": -2.87}}, "if_it_parts_into_that_vacancy_and_a_distant_ion": {"added_ions_compared_in_this_cell": 1, "its_sum_with_the_neutral_vacancy's_eV": {"r²SCAN": 4.04, "HSE06": 3.9, "DD-PBE0": 3.59, "HISS": 3.88, "HSE06, relaxed": 3.85}, "level_(+1/−1)_with_that_sum,_from_the_conduction_edge_eV": {"r²SCAN": 1.16, "HSE06": 1.02, "DD-PBE0": 0.7, "HISS": 0.82, "HSE06, relaxed": 1.01}}, "notes": ["At charge +1, this is the form into which it settled while its hops were searched, 0.71 eV under the first search's lowest in r²SCAN. ", "At charge +1, the film doesn't go back once the defect is undone, but in r²SCAN stays 0.88 eV over where it began.", "At charge −1, in r²SCAN and HSE06, the highest filled level lies over the conduction edge or within 0.3 eV of it, so in a larger cell the band may take its electrons.", "In r²SCAN, HSE06, DD-PBE0, HISS and relaxed HSE06 it's a shallow donor here, unless the ion can leave its site behind, and this form at −1 is at most metastable."], "note_on_the_runs": "A run of rough relaxations has up to four, with the time of all and the steps of the longest.", "run_times": ["rough r²SCAN relaxations of a search, in our DFT code, 37 runs (180 atoms): 96 to 3,539 s each on 4 vCPUs (AMD EPYC, Intel Xeon).", "relaxations with a learned potential, and not DFT (180 atoms): 8 s on one shared H100.", "r²SCAN relaxation and single point, in our DFT code, 4 runs (180 atoms): 208 to 318 s each on 8 vCPUs (AMD EPYC).", "single points in HSE06, DD-PBE0, HISS, with the search for lower states, in our DFT code, 3 runs (180 atoms): 44 to 51 s each on one H100.", "HSE06 relaxation and single point, in our DFT code, 3 runs (180 atoms): 24 to 39 s each on one H100.", "r²SCAN force constants by finite differences, in our DFT code, 4 runs (180 atoms): 223 to 336 s each on 8 vCPUs (AMD EPYC, Intel Xeon).", "the molecule Cl₂ in each method, with its modes, in our DFT code (2 atoms): 215 s on 8 vCPUs (AMD EPYC 9755).", "the molecule O₂ in each method, in our DFT code (2 atoms): 43 s on one H200.", "rough r²SCAN relaxations of a search, in our DFT code (180 atoms): 80 s on 8 vCPUs (AMD EPYC).", "r²SCAN relaxation and single point, in our DFT code (180 atoms): 12 s on one H200.", "single points in HSE06, DD-PBE0, HISS, with the search for lower states, in our DFT code (180 atoms): 44 s on one H200.", "HSE06 relaxation and single point, in our DFT code (180 atoms): 26 s on one H200.", "single points in r²SCAN, HSE06, DD-PBE0, HISS, with the search for lower states, in our DFT code (180 atoms): 145 s on one H200.", "single points in HSE06, with the search for lower states, in our DFT code (180 atoms): 40 s on one H200."]}